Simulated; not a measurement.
{"formula": "Be2B", "space_group": "Fm-3m", "property": "relaxed structure and ground state", "method": {"name": "B3LYP", "program": "dft", "in_general": "The crystal is relaxed with density functional theory in a plane-wave PAW code, using B3LYP, a hybrid functional that was fitted to molecules, with a fifth of exact exchange, with spin. DFT starts from a learned potential's guess (PET-MAD or PET-OMat) where that lies near the starting structure, and from the starting structure too where the guess goes far. A few collinear magnetic orders are tried wherever a moment survives, and the relaxation keeps the starting symmetry unless such an order lowers it. All this is at 0 K, for perfectly ordered crystals, without zero-point energy, spin–orbit coupling, a Hubbard U or long-range dispersion forces. Here r²SCAN relaxes each crystal first and searches its magnetic orders. B3LYP then relaxes it again on a coarser k-mesh, and its energy is corrected to the usual mesh by the change that r²SCAN shows between the two. In HSE06, where we tested it, that leaves an error of about 2 meV per atom in an insulator, and up to 20 in a metal. Where both functionals give a crystal no moments and a gap of over 0.15 eV, and r²SCAN shows that the coarser mesh displaces its structure, that is corrected in the same way."}, "notes": ["B3LYP began from r²SCAN's result, and ran on a coarser k-mesh. Its energy is corrected to the usual mesh by the change that r²SCAN shows between the two, which in a metal leaves it uncertain by 5 to 20 meV per atom."], "structure": {"cell": {"a": 4.567}, "sites": [["Be", "8c", 0.25, 0.25, 0.25], ["B", "4a", 0, 0, 0]], "relaxed_in": "B3LYP", "starting_structure": "a measured one from the Crystallography Open Database", "before_relaxation": {"space_group": "Fm-3m", "cell": {"a": 4.67}, "sites": [["Be", "8c", 0.25, 0.25, 0.25], ["B", "4a", 0, 0, 0]]}}, "values": {"volume_Å3_per_atom": 7.94, "density_g_per_cm3": 2.01, "formation_energy_eV_per_atom": 0.017, "band_gap_eV": 0.0, "magnetic_order": "none"}, "measured": ["Measured at an unlisted temperature: a = 4.670 Å (Wyckoff, Crystal Structures, volume 1, 1963; COD 9009052). The relaxed volume is 6.5% smaller."], "notes_on_the_results": {"notes": ["Relaxed Be₂B: space group Fm-3m, 3 atoms in the primitive cell, 7.94 Å³ per atom, 2.01 g/cm³", "Neighbours: Be has 4 B at 1.98 Å and 6 Be at 2.28 Å [BeB₄ tetrahedron]. B has 8 Be at 1.98 Å [BBe₈ cube].", "Formation energy: 0.017 eV per atom, from hcp Be (space group P6_3/mmc) and α-rhombohedral B (space group R-3m).", "Magnetism: no moments.", "r²SCAN had relaxed the crystal to 7.96 Å³ per atom.", "Band gap (B3LYP): none, so it is a metal."]}, "run_times": {"this_calculation": ["r²SCAN single point, 5 runs (3 atoms): from 1 s (11×11×11 k-mesh, light settings) to 3 s (21×21×21 k-mesh) on 4 vCPUs, summing to 9 s.", "r²SCAN relaxation, 2 runs (3 atoms, 4 steps): 3 s (12×12×12 k-mesh) and 4 s (21×21×21 k-mesh) on 4 vCPUs.", "B3LYP relaxation (3 atoms, 10×10×10 k-mesh, 4 steps): 22 s on 16 vCPUs (Intel Xeon).", "Together these used 6.9 vCPU-minutes."]}}